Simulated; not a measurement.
{"formula": "Pb3Cd3(BO3)4", "space_group": "P6_3/m", "property": "spin–orbit splittings at the band edges", "method": {"name": "r²SCAN with spin–orbit coupling", "program": "dft", "known_error": "In our tests on 11 semiconductors with no atom heavier than tellurium, r²SCAN's split-off energies were typically 5% under the measured ones (in Carrier and Wei, arXiv:cond-mat/0403409), while its gaps are usually too narrow, and its spin splittings have had only one test against measurement (Sakano et al., arXiv:1205.3005)."}, "notes": ["The bands, and so the gap, were made self-consistent with spin–orbit coupling, with no atom moved.", "The crystal has an inversion, which with time reversal keeps every level twofold, so no band's spins are split.", "Coordinates of k are in the reciprocal axes of the conventional cell.", "The remaining notes are on the crystal's structure and ground state.", "The gap in r²SCAN is typically 20 to 30% too narrow, by our tests."], "values": {"r²SCAN_gap_without_the_coupling_eV": 3.05, "r²SCAN_gap_with_the_coupling_eV": 2.97, "valence_top_at": "near k = (0.5, 0, 0.46)", "conduction_bottom_at": "Γ", "valence_spin_splitting_meV": 0, "valence_spin_splitting_coefficient_α_eV_Å": 0, "conduction_spin_splitting_meV": 0, "conduction_spin_splitting_coefficient_α_eV_Å": 0}, "structure": {"cell": {"a": 10.027, "c": 7.009}, "sites": [["Pb", "6h", 0.134, 0.2864, 0.25], ["Cd", "6g", 0.5, 0, 0], ["B", "2c", "1/3", "2/3", 0.25], ["B", "6h", 0.3932, 0.1911, 0.25], ["O", "6h", 0.1876, 0.5374, 0.25], ["O", "6h", 0.4519, 0.3462, 0.25], ["O", "12i", 0.1059, 0.7524, 0.5822]], "relaxed_in": "r²SCAN", "starting_structure": "a calculated one from the Materials Project"}, "ground_state": {"method": "r²SCAN", "program": "dft", "energy_above_hull_meV_per_atom": 0, "magnetic_order": "none"}, "notes_on_the_results": {"notes": ["Without the coupling, neither edge is a threefold level that lies clear of the other bands, so no split-off energy is given."]}, "run_times": {"this_property": ["r²SCAN+SOC single point with band energies (44 atoms, 36 k-points, with a search for the band edges over many further k-points): 40 s on 16 vCPUs (AMD EPYC)."]}}